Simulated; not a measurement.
{"formula": "LiMgZnF6", "space_group": "P4_2nm", "property": "relaxed structure and formation energy", "method": {"name": "r²SCAN", "program": "dft", "known_error": "On oxides and halides in our tests, it missed measured formation enthalpies by 0.07 eV per atom and volumes by 1% on average. Its competing phases and elements may have used any of our builds. Put on one zero, their energies agreed within 0.13 meV per atom in nine of ten, but about one magnetic run in fifty ended in another state."}, "notes": ["A learned potential took the relaxation's first steps, and DFT finished it. No distortion of lower symmetry was looked for, except any that an order of spins or orbitals brings, so the crystal may be unstable against one.", "The hull is built from a list of measured and predicted phases of these elements, in the same method. Most of those were relaxed by a learned potential and then loosely by DFT, which in a few left the potential's cell as it was.", "The states at the Fermi level are averaged over about 0.1 eV.", "A label such as F1 counts that element's sites, in the structure's order.", "The formation energy is relative to bcc Li, hcp Mg, hcp Zn and F₂ molecules.", "Our list of phases has no other structure of this formula, so none was compared.", "Without a U, r²SCAN can turn an insulating oxide or halide with moments into a metal.", "r²SCAN can give a metal moments that are too large, or that the real one lacks, and can choose the wrong order."], "values": {"formation_energy_eV_per_atom": -2.809, "energy_above_hull_meV_per_atom": 43, "cohesive_energy_eV_per_atom": 3.92, "band_gap_eV": 0.0, "states_at_fermi_level_per_eV_per_atom": 0.7, "unenhanced_sommerfeld_coefficient_mJ_per_K2_per_mol_of_atoms": 1.66, "density_g_per_cm3": 3.65, "volume_Å3_per_atom": 10.66, "magnetic_order": "ferromagnetic", "kind_of_order_is_decided_in_this_method": true, "net_moment_μB_per_formula_unit": 1.0, "dimensions_of_bonding": 3, "is_polar": true, "nearest_neighbours_Å": {"Zn–F": 1.93, "Mg–F": 1.96, "Li–F": 1.99}, "neighbours": {"Li": "6 F (2 at 1.99 and 4 at 2.01 Å) [LiF₆ octahedron, angles 79 to 100°]", "Mg": "6 F (2 at 1.96 and 4 at 1.99 Å) [MgF₆ octahedron, angles 78 to 99°]", "Zn": "6 F (2 at 1.93, 2 at 1.94 and 2 at 1.96 Å) [ZnF₆ octahedron, angles 80 to 99°]", "F1": "1 Zn at 1.94 Å, 1 Mg at 1.99 Å and 1 Li at 2.01 Å", "F2": "1 Zn at 1.93 Å, 1 Mg at 1.99 Å and 1 Li at 2.01 Å", "F3": "1 Mg at 1.96 Å, 1 Zn at 1.96 Å and 1 Li at 1.99 Å"}, "shortest_distances_of_other_pairs_Å": {"Li–Mg": 2.96, "Li–Zn": 3.0, "Mg–Zn": 3.04}, "lowest_mixture_of_other_formulas": [{"formula": "MgF2", "space_group": "P4_2/mnm", "share_of_atoms": 0.333, "formation_energy_eV_per_atom": -3.835, "structure_is_from": "the Materials Project"}, {"formula": "ZnF2", "space_group": "P4_2/mnm", "share_of_atoms": 0.333, "formation_energy_eV_per_atom": -2.591, "structure_is_from": "the Materials Project"}, {"formula": "LiF", "space_group": "Fm-3m", "share_of_atoms": 0.222, "formation_energy_eV_per_atom": -3.171, "structure_is_from": "the Materials Project"}, {"formula": "F2", "space_group": "C2/c", "share_of_atoms": 0.111, "formation_energy_eV_per_atom": -0.048, "structure_is_from": "the Materials Project"}], "energy_above_that_mixture_meV_per_atom": 43}, "structure": {"cell": {"a": 4.617, "c": 9}, "sites": [["Li", "2a", 0, 0, 0], ["Mg", "2a", 0, 0, 0.3293], ["Zn", "2a", 0, 0, 0.6666], ["F", "4c", 0.1916, 0.1916, 0.5019], ["F", "4c", 0.1954, 0.1954, 0.8281], ["F", "4c", 0.1997, 0.1997, 0.1668]], "relaxed_in": "r²SCAN", "before_relaxation": {"source": "a calculated one from the Alexandria database", "space_group": "P4_2nm", "cell": {"a": 4.698, "c": 9.231}, "sites": [["Li", "2a", 0, 0, 0], ["Mg", "2a", 0, 0, 0.3311], ["Zn", "2a", 0, 0, 0.6679], ["F", "4c", 0.1913, 0.1913, 0.5012], ["F", "4c", 0.1968, 0.1968, 0.8301], ["F", "4c", 0.1988, 0.1988, 0.1691]]}}, "notes_on_the_results": {"notes": ["Through its 6 F, Li shares edges with 1 Mg and 1 Zn, and corners with 4 Mg and 4 Zn. Through its 6 F, Mg shares edges with 1 Li and 1 Zn, and corners with 4 Li and 4 Zn. Through its 6 F, Zn shares edges with 1 Li and 1 Mg, and corners with 4 Li and 4 Mg."]}, "run_times": {"relaxation_and_ground_state": ["The learned potential PET-MAD, first guess at the structure, which DFT may not use (18 atoms): 10 s on 4 vCPUs (AMD EPYC).", "r²SCAN single point, 6 runs (18 atoms): from 12 s (100 k-points, light settings) to 49 s (128 k-points, spin-polarised, light settings) on 4 vCPUs (Intel Xeon), summing to 2.5 min.", "r²SCAN single point, 9 runs (spin-polarised): from 6 s (36 atoms, 75 k-points, light settings) to 3.9 min (36 atoms, 256 k-points) on 16 vCPUs, summing to 5.8 min.", "r²SCAN relaxation (18 atoms, 192 k-points, spin-polarised, 6 steps): 13 s on 16 vCPUs (AMD EPYC).", "r²SCAN single point with band energies, 2 runs (18 atoms, 512 k-points, spin-polarised): 13 s (bands at 14 k-points) and 44 s (bands at 121 k-points) on 16 vCPUs.", "Together these used 2.0 vCPU-hours."]}}